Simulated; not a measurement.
{"formula": "ZrPtSn", "space_group": "F-43m", "property": "surface energy and band edges", "of": {"face": "(1 1 1)", "terminations": ["Sn, with Pt at 0.92 Å beneath it as cut", "Zr, with Pt at 0.92 Å beneath it as cut"]}, "method": {"name": "r²SCAN on a slab, with HSE06 for the band edges that are marked so", "program": "dft", "known_error": "In our tests on ten faces, ionisation energies were on average 0.4 eV off in HSE06 and 0.8 in r²SCAN, and up to 1.1 and 1.7 too low (MgO), and seven faces' affinities 0.3 and 0.4 eV off on average, and up to 0.9 and 1.2; the surface energy is untested."}, "notes": ["The band edges are the crystal's own, and leave out the face's states in the gap, which either side may hold.", "The cut breaks 17.0 Zr–Sn (3.19 Å), 5.7 Pt–Sn (2.76 Å) and 5.7 Zr–Pt (2.76 Å) bonds per nm², for the two new faces together.", "The slab's two sides differ, so its energy and stress are their means, and any pair of numbers is in the order of the terminations.", "The slab is bare and stoichiometric. A learned potential (PET-OMat) chose its cut and starting positions, from which r²SCAN relaxed it, with its middle held. A reconstruction may have been missed.", "The remaining notes are on the crystal's structure and ground state.", "In an intermetallic compound, boride, carbide or silicide of a transition metal, the gap in r²SCAN can be too wide as well as too narrow.", "With spin–orbit coupling a gap in r²SCAN is usually too narrow, so it needn't be nearer the real one than the gap without."], "values": {"mean_surface_energy_J_per_m2": 1.71, "ionisation_energy_eV": [4.66, 3.5], "electron_affinity_eV": [3.54, 2.38], "ionisation_energy_hse06_eV": [4.68, 3.69], "electron_affinity_hse06_eV": [3.38, 2.38], "empty_surface_states_below_conduction_bottom_eV": 0.45, "mean_tensile_surface_stress_averaged_over_directions_N_per_m": 0.4, "outer_atoms_move_out_from_slab_middle_A": [{"Sn": -0.23}, {"Zr": -0.13}]}, "structure": {"cell": {"a": 6.378}, "sites": [["Zr", "4a", 0, 0, 0], ["Pt", "4c", 0.25, 0.25, 0.25], ["Sn", "4b", 0.5, 0.5, 0.5]], "relaxed_in": "r²SCAN", "starting_structure": "a calculated one from the Materials Project", "slab": {"atoms": 18, "thickness_A": 22.1, "surface_cell": {"a": 4.51, "b": 4.51, "gamma": 120.0}}}, "ground_state": {"method": "r²SCAN", "program": "dft", "energy_above_hull_meV_per_atom": 0, "magnetic_order": "none"}, "notes_on_the_results": {"notes": ["The values leave out spin–orbit coupling, which takes the crystal's gap from 1.12 to 0.98 eV, and can move both band edges."]}, "run_times": {"this_property": ["The learned potential PET-OMat, first guess at the structure, which DFT may not use (3 atoms): 11 s on 4 vCPUs (AMD EPYC).", "The learned potential PET-OMat, screening and relaxations of candidate slabs, 3 runs (at most 128 atoms): from 28 s (1 face) to 96 s (8 faces) on 16 vCPUs (AMD EPYC), summing to 2.7 min.", "r²SCAN single point, 16 runs: from 5 s (3 atoms, 175 k-points) to 2.7 min (21 atoms, 108 k-points, cell with vacuum) on 4 vCPUs, summing to 9.1 min.", "r²SCAN single point, 5 runs (cell with vacuum): from 26 s (15 atoms, 144 k-points) to 71 s (30 atoms, 108 k-points) on 16 vCPUs (AMD EPYC), summing to 3.6 min.", "r²SCAN relaxation in a fixed cell, 5 runs (cell with vacuum): from 20 s (12 atoms, 16 k-points, 5 steps) to 1.8 min (21 atoms, 48 k-points, 4 steps) on 4 vCPUs (Intel Xeon), summing to 5.0 min.", "r²SCAN relaxation in a fixed cell, 5 runs (cell with vacuum): from 10 s (18 atoms, 25 k-points, 5 steps) to 48 s (30 atoms, 48 k-points, 4 steps) on 16 vCPUs (AMD EPYC), summing to 2.7 min.", "r²SCAN single point with band energies, 4 runs (cell with vacuum): from 12 s (18 atoms, 49 k-points, bands at 12 k-points) to 87 s (30 atoms, 108 k-points, bands at 22 k-points) on 16 vCPUs (AMD EPYC), summing to 3.5 min.", "r²SCAN single point with band energies, 2 runs (3 atoms, bands at 1 k-point): 5 s (6×6×6 k-mesh) and 5 s (5×5×5 k-mesh) on 4 vCPUs (AMD EPYC).", "HSE06 single point (3 atoms, 6×6×6 k-mesh): 8 s on 16 vCPUs (AMD EPYC).", "HSE06 single point, 4 runs (cell with vacuum): from 21 s (12 atoms, 16 k-points) to 91 s (21 atoms, 20 k-points) on 16 vCPUs (AMD EPYC), summing to 3.8 min.", "Together these used 5.3 vCPU-hours.", "These runs were for 4 cuts of its faces together."]}}